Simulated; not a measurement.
{"material": "WB on AlGaAs₂(110)", "family": "metallic compounds on III–V and II–VI semiconductors", "design": {"semiconductor": "AlGaAs2", "face": "(110)", "contact": "WB"}, "name": "WB on AlGaAs₂(110)", "semiconductor": "AlGaAs2", "semiconductor_face": "(110)", "contact": "WB", "contact_structure": "relaxed from COD 9008954", "contact_space_group": "I4_1/amd", "spin": "none, so any magnetic order is left out", "terminating_element": null, "segregated_element": null, "method": "Periodic cells of alternating semiconductor and contact, each with two interfaces and its own orientation of the contact, which takes the strain. The learned potential PET-MAD chose each cell's endings and arrangement. Our DFT code then relaxed all but the semiconductor's middle in r²SCAN (PAW, 480 eV). A barrier joins r²SCAN's Fermi level to the bulk's HSE06 band edges through the electrostatic potential in that middle, with spin–orbit coupling in the valence edge. It and the interface energy are means of the cell's two interfaces. The interface energy is against the bulk semiconductor and the strained contact, whose strain energy is the learned potential's, at the chemical potentials given, which are in the middle of any range that is left free, and against the pure element for any added atoms. That with no reservoir has each cell at the potentials that favour it least, of those that the two crystals allow with the difference between the two mixed elements held as given. A relaxation has settled once its forces are under 0.12 eV/Å and the next step promises under 0.03 eV, or once they are under 0.35 eV/Å and two steps have gained under 0.03 eV.", "check_against_measurements": {"summary": "This method failed its comparison with measurements on such contacts. Against 47 published barriers of cleanly laid contacts on III–V crystals, nearly all pure metals and two on an antimony-covered face, it was 0.30 eV off (root mean square), and 0.19 eV too low on average. The difference between two contacts on one crystal was 0.22 eV off, which is worse than the 0.17 eV of predicting none, though the difference between two semiconductors under one metal did beat that. These compounds, the ordered alloys and interface energies are unchecked. So these values are this method's, and aren't known to be a real contact's.", "properties": {}}, "notes": ["arsenic's chemical potential is against its layers as r²SCAN relaxed them, which lie much further apart than in grey arsenic", "every interface is clean and at 0 K; the search lets the outer 3 to 4 Å of each crystal mix, which for a reactive metal can take up most or all of the contact, as that may be only 11 Å thick", "the search is short and can miss the lowest arrangement, and the barriers have no image lowering or band bending", "the k-mesh is shifted to leave out the zone's centre, so states at a band's very edge aren't sampled; a negative barrier means that the Fermi level lies in the band, and its size is rough", "VASP supplied the band edges' small steps from the k-mesh to the true extrema, and the spin–orbit shift", "the two mixed elements' chemical potentials differ as the energies of formation of AlAs and GaAs do, or as nearly as the contact allows", "AlGaAs₂ is an ordered crystal, which stands for the alloy with equal parts", "a parent compound's calculated gap is 0.2 to 0.4 eV too narrow, so this crystal's is probably narrower than the real alloy's"], "electron_barrier_eV": 0.58, "hole_barrier_eV": 1.16, "hse06_band_gap_eV": 1.74, "interface_energy_J_per_m2": 1.99, "interface_energy_with_no_reservoir_J_per_m2": 2.06, "values_are": "means over the cells", "cells_without_a_result": 0, "barrier_standard_error_eV": 0.08, "barrier_standard_error_is": "from the 0.14 eV by which such a contact's cells usually scatter", "chemical_potentials_against_the_elements_eV": {"Al": -0.79, "Ga": -0.45, "As": -0.45, "W": -0.38, "B": -0.38}, "cells": [{"contact_face": "(001)", "contact_strains_percent": [4.7, -1.4], "area_angstrom2": 91.0, "formula": "Al29As52B89Ga25W90", "electron_barrier_eV": 0.67, "hole_barrier_eV": 1.07, "interface_energy_J_per_m2": 2.0, "k_mesh": [4, 4, 1], "largest_force_eV_per_angstrom": 0.084, "relaxation_settled": true, "thickest_mixed_layer_angstrom": 0.0, "contact_atoms": 179, "contact_atoms_over_3.6_angstrom_from_the_semiconductors": 141, "structure_from_the_learned_potential": {"lattice_angstrom": [[8.029, 5.667, 0.0], [-8.029, 5.667, 0.0], [1.951, 2.841, 47.299]], "species": ["W", "W", "W", "W", "W", "W", "W", "W", "W", "B", "B", "B", "B", "B", "B", "B", "B", "B", "B", "B", "B", "B", "B", "B", "B", "B", "B", "W", "W", "W", "W", "W", "W", "W", "W", "W", "As", "Al", "As", "Al", "Ga", "As", "Al", "Al", "As", "As", "As", "As", "As", "Ga", "Ga", "Ga", "Ga", "Al", "Al", "Al", "Al", "As", "As", "As", "As", "Ga", "As", "Ga", "As", "Ga", "As", "Ga", "As", "Al", "Al", "Al", "Al", "As", "As", "As", "As", "Ga", "As", "Ga", "As", "Ga", "As", "Ga", "As", "Al", "Al", "Al", "Al", "As", "As", "As", "As", "Ga", "As", "Ga", "As", "Ga", "As", "Ga", "As", "Al", "Al", "Al", "Al", "As", "As", "As", "As", "Ga", "As", "Ga", "As", "Ga", "As", "Ga", "As", "As", "As", "As", "As", "Al", "Al", "Al", "Al", "Ga", "Ga", "Ga", "Ga", "As", "As", "As", "As", "As", "Al", "As", "As", "Al", "Al", "Al", "Al", "As", "W", "W", "W", "W", "W", "W", "W", "W", "W", "B", "B", "B", "B", "B", "B", "B", "B", "B", "B", "B", "B", "B", "B", "B", "B", "B", "W", "W", "W", "W", "W", "W", "W", "W", "W", "W", "W", "W", "W", "W", "W", "W", "W", "W", "B", "B", "B", "B", "B", "B", "B", "B", "B", "B", "B", "B", "B", "B", "B", "B", "B", "B", "W", "W", "W", "W", "W", "W", "W", "W", "W", "W", "W", "W", "W", "W", "W", "W", "W", "W", "B", "B", "B", "B", "B", "B", "B", "B", "B", "B", "B", "B", "B", "B", "B", "B", "B", "B", "W", "W", "W", "W", "W", "W", "W", "W", "W", "W", "W", "W", "W", "W", "W", "W", "W", "W", "B", "B", "B", "B", "B", "B", "B", "B", "B", "B", "B", "B", "B", "B", "B", "B", "B", "B", "W", "W", "W", "W", "W", "W", "W", "W", "W"], "cartesian_positions_angstrom": [[1.443, 3.926, -16.582], [-3.906, 7.697, -16.581], [-1.269, 5.819, -16.583], [-3.008, 3.282, -16.56], [5.914, 4.568, -16.551], [-5.724, 5.2, -16.545], [3.211, 6.456, -16.533], [0.564, 8.351, -16.534], [-0.348, 1.413, -16.516], [0.985, 6.14, -15.886], [3.671, 4.259, -15.863], [-0.805, 3.609, -15.872], [2.777, 8.655, -15.864], [-3.466, 5.494, -15.858], [-1.673, 8.012, -15.853], [1.872, 1.732, -15.838], [5.441, 6.756, -15.82], [0.11, 10.537, -15.804], [0.077, 4.878, -14.954], [2.782, 2.989, -14.908], [-4.369, 4.241, -14.914], [1.875, 7.411, -14.816], [-1.689, 2.338, -14.812], [4.544, 5.506, -14.809], [-0.77, 9.261, -14.795], [-7.035, 6.162, -14.777], [-2.572, 6.745, -14.77], [-3.011, 8.947, -14.205], [-4.805, 6.438, -14.177], [-0.338, 7.027, -14.174], [2.256, 5.183, -14.153], [-2.136, 4.524, -14.141], [4.1, 7.746, -14.121], [0.517, 2.747, -14.112], [6.805, 5.781, -14.097], [1.476, 9.62, -14.062], [2.943, 3.012, -12.594], [1.822, 7.41, -12.504], [-0.032, 4.931, -12.479], [-1.7, 2.266, -12.449], [4.594, 5.448, -12.464], [-4.228, 4.451, -12.43], [-6.813, 6.58, -12.371], [-1.529, 8.257, -12.125], [-0.1, 10.236, -11.956], [-2.054, 7.031, -10.06], [2.016, 7.084, -10.074], [-1.935, 1.62, -10.019], [-6.04, 7.051, -10.004], [4.12, 5.759, -10.066], [-4.087, 5.579, -10.04], [0.006, 5.677, -9.986], [-0.034, 11.43, -9.739], [-2.061, 8.452, -8.044], [1.997, 8.487, -8.046], [2.043, 2.858, -8.034], [-1.989, 2.894, -7.976], [4.041, 4.283, -8.09], [0.028, 4.241, -8.026], [-4.028, 4.22, -8.021], [-0.046, 9.826, -7.955], [-4.015, 5.667, -6.022], [2.007, 7.089, -6.022], [8.029, 5.667, -6.022], [-2.007, 7.089, -6.022], [0.0, 5.667, -6.022], [-2.007, 1.422, -6.022], [4.015, 5.667, -6.022], [2.007, 1.422, -6.022], [2.007, 8.5, -4.015], [-2.007, 8.5, -4.015], [-2.007, 2.833, -4.015], [2.007, 2.833, -4.015], [-4.015, 4.245, -4.015], [0.0, 9.911, -4.015], [0.0, 4.245, -4.015], [4.015, 4.245, -4.015], [-4.015, 5.667, -2.007], [2.007, 7.089, -2.007], [8.029, 5.667, -2.007], [-2.007, 7.089, -2.007], [0.0, 5.667, -2.007], [-2.007, 1.422, -2.007], [4.015, 5.667, -2.007], [2.007, 1.422, -2.007], [2.007, 8.5, 0.0], [-2.007, 8.5, 0.0], [-2.007, 2.833, 0.0], [2.007, 2.833, 0.0], [-4.015, 4.245, 0.0], [0.0, 9.911, 0.0], [0.0, 4.245, 0.0], [4.015, 4.245, 0.0], [-4.015, 5.667, 2.007], [2.007, 7.089, 2.007], [8.029, 5.667, 2.007], [-2.007, 7.089, 2.007], [0.0, 5.667, 2.007], [-2.007, 1.422, 2.007], [4.015, 5.667, 2.007], [2.007, 1.422, 2.007], [2.007, 8.5, 4.015], [-2.007, 8.5, 4.015], [-2.007, 2.833, 4.015], [2.007, 2.833, 4.015], [-4.015, 4.245, 4.015], [0.0, 9.911, 4.015], [0.0, 4.245, 4.015], [4.015, 4.245, 4.015], [-4.015, 5.667, 6.022], [2.007, 7.089, 6.022], [8.029, 5.667, 6.022], [-2.007, 7.089, 6.022], [0.0, 5.667, 6.022], [-2.007, 1.422, 6.022], [4.015, 5.667, 6.022], [2.007, 1.422, 6.022], [4.008, 4.159, 7.956], [-0.055, 4.209, 8.02], [-4.012, 4.273, 8.061], [0.039, 9.946, 8.089], [-1.946, 8.54, 7.982], [1.967, 2.853, 7.988], [2.004, 8.509, 8.032], [-2.06, 2.8, 8.054], [-3.94, 5.907, 9.905], [3.983, 5.505, 9.94], [-0.168, 5.553, 10.034], [0.068, 11.375, 10.099], [-6.017, 7.216, 10.026], [2.0, 6.968, 10.025], [5.962, 6.955, 10.041], [-1.915, 7.276, 10.048], [-4.139, 4.677, 11.955], [2.692, 8.359, 12.078], [-0.531, 4.21, 12.307], [3.838, 4.54, 12.354], [-1.598, 8.151, 12.406], [2.121, 2.05, 12.438], [1.029, 6.465, 12.452], [5.567, 7.171, 12.446], [0.229, 10.817, 12.57], [-2.838, 3.683, 14.004], [6.008, 4.861, 14.006], [1.604, 4.258, 14.016], [-5.496, 5.519, 14.02], [0.705, 8.628, 14.019], [-0.187, 1.788, 14.043], [3.388, 6.716, 14.04], [-3.761, 8.097, 14.072], [-1.073, 6.12, 14.105], [-3.317, 5.866, 14.67], [2.93, 8.967, 14.691], [2.038, 2.021, 14.727], [5.637, 7.088, 14.732], [-1.504, 8.354, 14.74], [1.147, 6.456, 14.752], [-0.631, 3.924, 14.818], [3.834, 4.569, 14.841], [-6.903, 6.43, 15.686], [-0.614, 9.626, 15.694], [-4.212, 4.571, 15.717], [2.043, 7.729, 15.735], [-2.43, 7.088, 15.75], [2.944, 3.309, 15.773], [4.748, 5.824, 15.77], [0.257, 5.188, 15.778], [-1.512, 2.664, 15.779], [6.995, 6.113, 16.409], [1.566, 9.946, 16.41], [4.28, 8.036, 16.42], [-4.665, 6.771, 16.45], [0.744, 2.971, 16.46], [-0.194, 7.416, 16.465], [2.474, 5.515, 16.47], [-2.004, 4.879, 16.475], [-2.822, 9.278, 16.474], [0.256, 5.2, 18.222], [2.042, 7.727, 18.209], [-4.215, 4.571, 18.209], [2.951, 3.305, 18.226], [4.735, 5.827, 18.217], [-1.512, 2.666, 18.216], [-2.416, 7.086, 18.222], [-0.624, 9.606, 18.21], [-6.876, 6.453, 18.208], [2.494, 5.517, 18.892], [4.276, 8.031, 18.875], [-1.977, 4.873, 18.894], [-2.855, 9.291, 18.903], [6.958, 6.137, 18.884], [0.712, 2.994, 18.894], [-0.186, 7.401, 18.898], [1.595, 9.922, 18.882], [-4.648, 6.768, 18.896], [1.155, 6.459, 19.947], [2.937, 8.976, 19.941], [-3.31, 5.822, 19.949], [3.836, 4.571, 19.952], [5.619, 7.084, 19.945], [-0.631, 3.934, 19.949], [-1.519, 8.344, 19.954], [0.265, 10.862, 19.947], [2.05, 2.048, 19.952], [1.603, 4.255, 20.627], [3.387, 6.777, 20.62], [-2.864, 3.619, 20.621], [-3.747, 8.028, 20.632], [6.071, 4.882, 20.628], [-0.178, 1.729, 20.625], [-1.077, 6.139, 20.629], [0.712, 8.661, 20.626], [-5.538, 5.51, 20.625], [1.157, 6.456, 22.394], [2.941, 8.974, 22.395], [-3.304, 5.824, 22.395], [3.833, 4.568, 22.395], [5.617, 7.086, 22.394], [-0.628, 3.936, 22.394], [-1.518, 8.343, 22.397], [0.266, 10.862, 22.396], [2.049, 2.049, 22.395], [1.602, 4.252, 23.075], [3.386, 6.771, 23.075], [-2.859, 3.621, 23.076], [-3.751, 8.029, 23.078], [6.063, 4.881, 23.077], [-0.183, 1.732, 23.076], [-1.074, 6.139, 23.078], [0.711, 8.658, 23.079], [-5.535, 5.51, 23.078], [2.494, 5.512, 24.113], [4.279, 8.03, 24.114], [-1.966, 4.88, 24.115], [-2.86, 9.289, 24.114], [6.954, 6.14, 24.114], [0.709, 2.992, 24.113], [-0.182, 7.399, 24.115], [1.602, 9.918, 24.116], [-4.643, 6.77, 24.115], [0.266, 5.195, 24.798], [2.05, 7.714, 24.799], [-4.196, 4.566, 24.799], [2.939, 3.308, 24.798], [4.725, 5.827, 24.799], [-1.519, 2.677, 24.798], [-2.413, 7.084, 24.799], [-0.628, 9.604, 24.8], [-6.874, 6.456, 24.799], [0.713, 2.994, 26.571], [2.497, 5.509, 26.568], [4.285, 8.032, 26.57], [-4.646, 6.775, 26.569], [-2.862, 9.291, 26.567], [6.959, 6.143, 26.569], [-1.962, 4.879, 26.57], [-0.181, 7.398, 26.566], [1.602, 9.925, 26.568], [2.938, 3.308, 27.247], [4.726, 5.827, 27.245], [-1.518, 2.679, 27.247], [-2.415, 7.084, 27.239], [-0.63, 9.604, 27.241], [-6.872, 6.46, 27.248], [0.264, 5.194, 27.244], [2.048, 7.716, 27.24], [-4.196, 4.57, 27.243], [1.603, 4.251, 28.309], [3.391, 6.772, 28.296], [-2.855, 3.624, 28.308], [-3.754, 8.029, 28.302], [6.065, 4.882, 28.295], [-0.177, 1.736, 28.302], [-1.073, 6.137, 28.298], [0.709, 8.659, 28.294], [-5.532, 5.519, 28.306], [2.048, 2.054, 28.987], [3.833, 4.566, 28.981], [5.628, 7.088, 28.981], [-3.3, 5.83, 28.976], [-1.524, 8.342, 28.971], [0.27, 10.868, 28.98], [-0.622, 3.934, 28.985], [1.16, 6.45, 28.973], [2.941, 8.982, 28.971]]}, "structure_relaxed_in_r2scan": {"lattice_angstrom": [[8.029, 5.667, 0.0], [-8.029, 5.667, 0.0], [1.934, 2.774, 47.264]], "species": ["W", "W", "W", "W", "W", "W", "W", "W", "W", "B", "B", "B", "B", "B", "B", "B", "B", "B", "B", "B", "B", "B", "B", "B", "B", "B", "B", "W", "W", "W", "W", "W", "W", "W", "W", "W", "As", "Al", "As", "Al", "Ga", "As", "Al", "Al", "As", "As", "As", "As", "As", "Ga", "Ga", "Ga", "Ga", "Al", "Al", "Al", "Al", "As", "As", "As", "As", "Ga", "As", "Ga", "As", "Ga", "As", "Ga", "As", "Al", "Al", "Al", "Al", "As", "As", "As", "As", "Ga", "As", "Ga", "As", "Ga", "As", "Ga", "As", "Al", "Al", "Al", "Al", "As", "As", "As", "As", "Ga", "As", "Ga", "As", "Ga", "As", "Ga", "As", "Al", "Al", "Al", "Al", "As", "As", "As", "As", "Ga", "As", "Ga", "As", "Ga", "As", "Ga", "As", "As", "As", "As", "As", "Al", "Al", "Al", "Al", "Ga", "Ga", "Ga", "Ga", "As", "As", "As", "As", "As", "Al", "As", "As", "Al", "Al", "Al", "Al", "As", "W", "W", "W", "W", "W", "W", "W", "W", "W", "B", "B", "B", "B", "B", "B", "B", "B", "B", "B", "B", "B", "B", "B", "B", "B", "B", "W", "W", "W", "W", "W", "W", "W", "W", "W", "W", "W", "W", "W", "W", "W", "W", "W", "W", "B", "B", "B", "B", "B", "B", "B", "B", "B", "B", "B", "B", "B", "B", "B", "B", "B", "B", "W", "W", "W", "W", "W", "W", "W", "W", "W", "W", "W", "W", "W", "W", "W", "W", "W", "W", "B", "B", "B", "B", "B", "B", "B", "B", "B", "B", "B", "B", "B", "B", "B", "B", "B", "B", "W", "W", "W", "W", "W", "W", "W", "W", "W", "W", "W", "W", "W", "W", "W", "W", "W", "W", "B", "B", "B", "B", "B", "B", "B", "B", "B", "B", "B", "B", "B", "B", "B", "B", "B", "B", "W", "W", "W", "W", "W", "W", "W", "W", "W"], "cartesian_positions_angstrom": [[1.421, 3.946, -16.586], [-3.94, 7.707, -16.564], [-1.276, 5.809, -16.569], [-3.049, 3.291, -16.548], [5.887, 4.575, -16.541], [-5.737, 5.201, -16.54], [3.185, 6.464, -16.522], [0.533, 8.357, -16.543], [-0.369, 1.419, -16.516], [0.967, 6.148, -15.892], [3.639, 4.266, -15.859], [-0.829, 3.609, -15.87], [2.742, 8.667, -15.852], [-3.484, 5.502, -15.853], [-1.696, 8.015, -15.857], [1.854, 1.741, -15.832], [5.42, 6.766, -15.806], [0.085, 10.541, -15.806], [0.057, 4.883, -14.932], [2.768, 2.99, -14.88], [-4.402, 4.248, -14.886], [1.843, 7.41, -14.818], [-1.706, 2.347, -14.794], [4.523, 5.524, -14.831], [-0.803, 9.258, -14.812], [-7.05, 6.175, -14.774], [-2.598, 6.758, -14.812], [-3.014, 8.941, -14.21], [-4.813, 6.426, -14.153], [-0.378, 7.055, -14.175], [2.23, 5.185, -14.137], [-2.162, 4.537, -14.132], [4.081, 7.758, -14.11], [0.506, 2.735, -14.125], [6.791, 5.776, -14.108], [1.406, 9.625, -14.097], [2.981, 3.081, -12.528], [1.769, 7.459, -12.486], [-0.014, 4.973, -12.476], [-1.667, 2.276, -12.449], [4.559, 5.442, -12.484], [-4.154, 4.523, -12.397], [-6.801, 6.681, -12.301], [-1.563, 8.272, -12.091], [-0.086, 10.271, -11.968], [-2.06, 7.034, -10.035], [2.017, 7.077, -10.076], [-1.939, 1.624, -10.029], [-6.041, 7.003, -9.945], [4.12, 5.73, -10.117], [-4.07, 5.561, -10.027], [0.002, 5.684, -9.976], [-0.061, 11.415, -9.732], [-2.069, 8.461, -8.034], [1.998, 8.481, -8.058], [2.057, 2.862, -8.038], [-1.978, 2.888, -7.986], [4.041, 4.302, -8.085], [0.035, 4.241, -8.011], [-4.019, 4.209, -8.001], [-0.048, 9.817, -7.944], [-4.015, 5.667, -6.022], [2.007, 7.089, -6.022], [8.029, 5.667, -6.022], [-2.007, 7.089, -6.022], [0.0, 5.667, -6.022], [-2.007, 1.422, -6.022], [4.015, 5.667, -6.022], [2.007, 1.422, -6.022], [2.007, 8.5, -4.015], [-2.007, 8.5, -4.015], [-2.007, 2.833, -4.015], [2.007, 2.833, -4.015], [-4.015, 4.245, -4.015], [0.0, 9.911, -4.015], [0.0, 4.245, -4.015], [4.015, 4.245, -4.015], [-4.015, 5.667, -2.007], [2.007, 7.089, -2.007], [8.029, 5.667, -2.007], [-2.007, 7.089, -2.007], [0.0, 5.667, -2.007], [-2.007, 1.422, -2.007], [4.015, 5.667, -2.007], [2.007, 1.422, -2.007], [2.007, 8.5, 0.0], [-2.007, 8.5, 0.0], [-2.007, 2.833, 0.0], [2.007, 2.833, 0.0], [-4.015, 4.245, 0.0], [0.0, 9.911, 0.0], [0.0, 4.245, 0.0], [4.015, 4.245, 0.0], [-4.015, 5.667, 2.007], [2.007, 7.089, 2.007], [8.029, 5.667, 2.007], [-2.007, 7.089, 2.007], [0.0, 5.667, 2.007], [-2.007, 1.422, 2.007], [4.015, 5.667, 2.007], [2.007, 1.422, 2.007], [2.007, 8.5, 4.015], [-2.007, 8.5, 4.015], [-2.007, 2.833, 4.015], [2.007, 2.833, 4.015], [-4.015, 4.245, 4.015], [0.0, 9.911, 4.015], [0.0, 4.245, 4.015], [4.015, 4.245, 4.015], [-4.015, 5.667, 6.022], [2.007, 7.089, 6.022], [8.029, 5.667, 6.022], [-2.007, 7.089, 6.022], [0.0, 5.667, 6.022], [-2.007, 1.422, 6.022], [4.015, 5.667, 6.022], [2.007, 1.422, 6.022], [4.02, 4.15, 7.93], [-0.02, 4.256, 8.034], [-3.95, 4.313, 8.051], [0.069, 9.953, 8.067], [-1.926, 8.554, 7.982], [1.973, 2.848, 8.015], [2.079, 8.572, 7.982], [-2.019, 2.809, 8.086], [-3.887, 5.887, 9.962], [4.013, 5.514, 9.906], [0.026, 5.806, 9.928], [0.095, 11.338, 10.134], [-5.98, 7.176, 10.04], [2.138, 7.095, 9.92], [5.997, 6.933, 10.058], [-1.899, 7.335, 10.056], [-4.081, 4.619, 11.993], [2.702, 8.333, 12.058], [-0.302, 4.498, 12.02], [3.91, 4.531, 12.364], [-1.602, 8.129, 12.427], [2.009, 1.978, 12.449], [1.022, 6.477, 12.448], [5.579, 7.211, 12.456], [0.179, 10.764, 12.61], [-2.911, 3.577, 14.104], [5.974, 4.796, 14.039], [1.526, 4.168, 14.03], [-5.504, 5.432, 14.051], [0.68, 8.554, 14.037], [-0.261, 1.671, 14.112], [3.333, 6.652, 14.038], [-3.788, 8.0, 14.078], [-1.141, 6.031, 14.105], [-3.34, 5.792, 14.713], [2.869, 8.901, 14.711], [1.991, 1.948, 14.746], [5.574, 6.999, 14.767], [-1.55, 8.269, 14.758], [1.097, 6.376, 14.744], [-0.706, 3.818, 14.74], [3.765, 4.487, 14.816], [-6.939, 6.335, 15.721], [-0.651, 9.558, 15.723], [-4.25, 4.505, 15.756], [1.996, 7.644, 15.737], [-2.463, 7.019, 15.777], [2.882, 3.224, 15.786], [4.685, 5.748, 15.785], [0.204, 5.102, 15.761], [-1.575, 2.596, 15.806], [6.957, 6.027, 16.441], [1.526, 9.88, 16.444], [4.203, 7.956, 16.449], [-4.706, 6.698, 16.462], [0.663, 2.9, 16.466], [-0.212, 7.34, 16.46], [2.424, 5.428, 16.478], [-2.023, 4.806, 16.492], [-2.886, 9.228, 16.471], [0.21, 5.13, 18.21], [1.995, 7.651, 18.209], [-4.247, 4.496, 18.203], [2.907, 3.23, 18.219], [4.682, 5.753, 18.216], [-1.562, 2.597, 18.217], [-2.456, 7.019, 18.223], [-0.675, 9.529, 18.212], [-6.93, 6.39, 18.206], [2.453, 5.441, 18.9], [4.231, 7.96, 18.89], [-2.017, 4.808, 18.906], [-2.906, 9.225, 18.907], [6.916, 6.062, 18.898], [0.664, 2.929, 18.902], [-0.228, 7.328, 18.902], [1.547, 9.858, 18.894], [-4.684, 6.696, 18.899], [1.112, 6.388, 19.949], [2.893, 8.909, 19.947], [-3.354, 5.756, 19.952], [3.787, 4.502, 19.954], [5.572, 7.015, 19.952], [-0.674, 3.866, 19.951], [-1.564, 8.277, 19.96], [0.218, 10.795, 19.946], [2.003, 1.979, 19.952], [1.555, 4.187, 20.624], [3.34, 6.708, 20.626], [-2.908, 3.551, 20.627], [-3.794, 7.962, 20.63], [6.019, 4.815, 20.628], [-0.227, 1.665, 20.626], [-1.118, 6.071, 20.63], [0.668, 8.591, 20.626], [-5.579, 5.444, 20.624], [1.115, 6.39, 22.394], [2.896, 8.912, 22.394], [-3.346, 5.759, 22.396], [3.789, 4.504, 22.398], [5.575, 7.02, 22.394], [-0.677, 3.872, 22.398], [-1.56, 8.28, 22.397], [0.219, 10.798, 22.396], [2.004, 1.984, 22.393], [1.558, 4.188, 23.055], [3.344, 6.707, 23.059], [-2.903, 3.559, 23.061], [-3.793, 7.964, 23.059], [6.019, 4.817, 23.058], [-0.224, 1.669, 23.058], [-1.117, 6.076, 23.057], [0.669, 8.595, 23.059], [-5.579, 5.448, 23.058], [2.452, 5.449, 24.12], [4.237, 7.968, 24.119], [-2.008, 4.819, 24.122], [-2.901, 9.226, 24.121], [6.914, 6.079, 24.118], [0.668, 2.93, 24.119], [-0.222, 7.338, 24.122], [1.559, 9.856, 24.119], [-4.686, 6.707, 24.121], [0.223, 5.135, 24.784], [2.008, 7.65, 24.782], [-4.241, 4.503, 24.785], [2.898, 3.246, 24.783], [4.682, 5.765, 24.783], [-1.56, 2.614, 24.785], [-2.453, 7.02, 24.784], [-0.671, 9.542, 24.786], [-6.916, 6.393, 24.784], [0.672, 2.933, 26.551], [2.455, 5.448, 26.551], [4.24, 7.972, 26.55], [-4.686, 6.713, 26.549], [-2.901, 9.228, 26.552], [6.914, 6.082, 26.549], [-2.006, 4.818, 26.553], [-0.222, 7.341, 26.549], [1.56, 9.862, 26.551], [2.898, 3.247, 27.231], [4.686, 5.766, 27.228], [-1.561, 2.618, 27.227], [-2.453, 7.026, 27.22], [-0.67, 9.543, 27.228], [-6.914, 6.398, 27.226], [0.224, 5.132, 27.225], [2.008, 7.653, 27.22], [-4.236, 4.51, 27.224], [1.558, 4.19, 28.287], [3.349, 6.713, 28.268], [-2.897, 3.565, 28.286], [-3.794, 7.968, 28.282], [6.022, 4.818, 28.276], [-0.218, 1.676, 28.278], [-1.113, 6.077, 28.274], [0.669, 8.597, 28.272], [-5.574, 5.458, 28.282], [2.007, 1.992, 28.975], [3.787, 4.511, 28.97], [5.584, 7.029, 28.967], [-3.339, 5.77, 28.962], [-1.562, 8.273, 28.966], [0.226, 10.806, 28.964], [-0.67, 3.878, 28.974], [1.116, 6.391, 28.963], [2.898, 8.918, 28.955]]}}, {"contact_face": "(001)", "contact_strains_percent": [1.4, -4.5], "area_angstrom2": 113.8, "formula": "Al36As76B71Ga40W72", "electron_barrier_eV": 0.52, "hole_barrier_eV": 1.22, "interface_energy_J_per_m2": 1.93, "rough_electron_barriers_at_the_semiconductors_upper_and_lower_faces_from_the_field_in_its_middle_eV": [0.43, 0.6], "k_mesh": [4, 2, 1], "largest_force_eV_per_angstrom": 0.036, "relaxation_settled": true, "thickest_mixed_layer_angstrom": 0.0, "contact_atoms": 143, "contact_atoms_over_3.6_angstrom_from_the_semiconductors": 94, "structure_from_the_learned_potential": {"lattice_angstrom": [[-8.029, 5.667, 0.0], [-4.015, -11.333, 0.0], [-5.528, -1.489, 43.416]], "species": ["W", "W", "W", "W", "W", "W", "W", "W", "W", "W", "W", "W", "B", "B", "B", "B", "B", "B", "B", "B", "B", "B", "B", "B", "B", "B", "B", "B", "B", "B", "B", "B", "B", "B", "B", "W", "W", "W", "W", "W", "W", "W", "W", "W", "W", "W", "W", "As", "As", "As", "Ga", "As", "Ga", "Ga", "As", "Ga", "As", "Ga", "Al", "Al", "As", "Al", "As", "As", "As", "Al", "Al", "As", "As", "As", "As", "As", "Ga", "Ga", "As", "Ga", "Ga", "Ga", "Al", "Al", "Al", "Al", "Al", "As", "As", "As", "As", "As", "Ga", "As", "Ga", "As", "Ga", "As", "Ga", "As", "Ga", "As", "Al", "Al", "Al", "Al", "Al", "As", "As", "As", "As", "As", "Ga", "As", "Ga", "As", "Ga", "As", "Ga", "As", "Ga", "As", "Al", "Al", "Al", "Al", "Al", "As", "As", "As", "As", "As", "Ga", "As", "Ga", "As", "Ga", "As", "Ga", "As", "Ga", "As", "Al", "Al", "Al", "Al", "Al", "As", "As", "As", "As", "As", "Ga", "As", "Ga", "As", "Ga", "As", "Ga", "As", "Ga", "As", "As", "As", "As", "As", "As", "Al", "Al", "Al", "Al", "Al", "Ga", "As", "Ga", "Ga", "Ga", "Ga", "As", "As", "As", "As", "As", "Al", "Al", "As", "Al", "As", "As", "Al", "As", "Al", "As", "Ga", "As", "Ga", "As", "Ga", "Ga", "As", "Al", "Ga", "As", "W", "W", "W", "W", "W", "W", "W", "W", "W", "W", "W", "W", "B", "B", "B", "B", "B", "B", "B", "B", "B", "B", "B", "B", "B", "B", "B", "B", "B", "B", "B", "B", "B", "B", "B", "B", "W", "W", "W", "W", "W", "W", "W", "W", "W", "W", "W", "W", "W", "W", "W", "W", "W", "W", "W", "W", "W", "W", "W", "W", "B", "B", "B", "B", "B", "B", "B", "B", "B", "B", "B", "B", "B", "B", "B", "B", "B", "B", "B", "B", "B", "B", "B", "B", "W", "W", "W", "W", "W", "W", "W", "W", "W", "W", "W", "W"], "cartesian_positions_angstrom": [[-5.385, -3.623, -18.695], [-7.423, 0.164, -18.683], [-1.401, -1.694, -18.674], [-6.428, -6.45, -18.665], [-4.415, -0.752, -18.664], [-8.46, -2.669, -18.666], [-3.448, 2.077, -18.656], [-2.404, -4.555, -18.654], [-4.387, -10.204, -18.647], [-9.429, -5.481, -18.642], [-6.403, 3.01, -18.642], [-3.394, -7.398, -18.615], [-6.415, -1.726, -17.996], [-7.423, -4.565, -17.981], [-2.422, 0.19, -17.946], [-5.421, -8.322, -17.938], [-3.411, -2.654, -17.928], [-8.426, 2.066, -17.921], [-7.439, 4.896, -17.892], [-4.396, -5.512, -17.887], [-5.4, 1.166, -17.881], [-8.448, -7.418, -17.878], [-9.424, -0.772, -17.856], [-10.422, -3.602, -17.832], [-6.927, -3.155, -17.045], [-5.926, -9.731, -17.0], [-5.902, -0.277, -16.997], [-7.94, -5.998, -16.923], [-2.935, -1.219, -16.921], [-4.9, -6.931, -16.882], [-8.901, 0.64, -16.885], [-7.937, 3.473, -16.861], [-3.933, -4.069, -16.865], [-10.931, -5.029, -16.849], [-9.921, -2.169, -16.79], [-6.921, 1.56, -16.226], [-4.967, -2.177, -16.228], [-5.944, -5.03, -16.227], [-1.931, -3.13, -16.223], [-5.938, 4.415, -16.218], [-7.835, -1.281, -16.209], [-6.904, -7.888, -16.18], [-0.955, -0.266, -16.173], [-3.905, 0.706, -16.155], [-2.884, -5.895, -16.128], [-8.88, -4.096, -16.106], [-3.913, -8.815, -16.086], [-5.142, 2.565, -14.637], [-5.812, -0.291, -14.536], [-6.763, -3.283, -14.517], [-2.918, -1.305, -14.497], [-5.886, -9.683, -14.441], [-4.768, -6.673, -14.446], [-7.939, -6.092, -14.41], [-10.412, -3.848, -14.045], [-7.417, 5.291, -14.056], [-2.15, -4.293, -14.006], [-8.574, -0.35, -13.996], [-5.834, 2.899, -12.103], [-6.111, -2.705, -12.104], [-3.946, -1.486, -12.093], [-6.032, -8.574, -12.031], [-4.159, -7.052, -12.032], [-7.988, 4.069, -12.012], [-7.924, -6.954, -12.022], [-2.054, -2.977, -11.929], [-10.151, -2.712, -11.936], [-8.127, -1.361, -11.85], [-5.944, 1.402, -10.133], [-6.04, -4.147, -10.093], [-1.986, 1.334, -10.063], [-10.074, -4.258, -10.042], [-3.978, -0.062, -10.068], [-7.995, 5.577, -10.044], [-2.032, -4.3, -9.931], [-4.105, -5.633, -10.027], [-8.012, -5.586, -10.007], [-8.01, 0.065, -9.923], [-5.989, 2.808, -8.067], [-6.026, -8.53, -8.053], [-10.058, -2.834, -8.033], [-6.02, -2.818, -8.019], [-2.013, -2.82, -7.994], [-8.016, -7.084, -8.054], [-4.044, -7.093, -8.045], [-4.015, -1.425, -8.028], [-8.009, 4.208, -8.018], [-8.029, -1.43, -7.996], [-8.029, -5.667, -6.022], [-6.022, 1.422, -6.022], [-8.029, 0.0, -6.022], [-10.037, -4.245, -6.022], [-4.015, -5.667, -6.022], [-6.022, -9.911, -6.022], [-4.015, 0.0, -6.022], [-6.022, -4.245, -6.022], [0.0, 0.0, -6.022], [-2.007, -4.245, -6.022], [-6.022, 2.833, -4.015], [-10.037, -2.833, -4.015], [-6.022, -8.5, -4.015], [-6.022, -2.833, -4.015], [-2.007, -2.833, -4.015], [-8.029, -7.089, -4.015], [-8.029, -1.422, -4.015], [-4.015, -7.089, -4.015], [-4.015, -1.422, -4.015], [-8.029, 4.245, -4.015], [-8.029, -5.667, -2.007], [-6.022, 1.422, -2.007], [-8.029, 0.0, -2.007], [-10.037, -4.245, -2.007], [-4.015, -5.667, -2.007], [-6.022, -9.911, -2.007], [-4.015, 0.0, -2.007], [-6.022, -4.245, -2.007], [0.0, 0.0, -2.007], [-2.007, -4.245, -2.007], [-6.022, 2.833, 0.0], [-10.037, -2.833, 0.0], [-6.022, -8.5, 0.0], [-6.022, -2.833, 0.0], [-2.007, -2.833, 0.0], [-8.029, -7.089, 0.0], [-8.029, -1.422, 0.0], [-4.015, -7.089, 0.0], [-4.015, -1.422, 0.0], [-8.029, 4.245, 0.0], [-8.029, -5.667, 2.007], [-6.022, 1.422, 2.007], [-8.029, 0.0, 2.007], [-10.037, -4.245, 2.007], [-4.015, -5.667, 2.007], [-6.022, -9.911, 2.007], [-4.015, 0.0, 2.007], [-6.022, -4.245, 2.007], [0.0, 0.0, 2.007], [-2.007, -4.245, 2.007], [-6.022, 2.833, 4.015], [-10.037, -2.833, 4.015], [-6.022, -8.5, 4.015], [-6.022, -2.833, 4.015], [-2.007, -2.833, 4.015], [-8.029, -7.089, 4.015], [-8.029, -1.422, 4.015], [-4.015, -7.089, 4.015], [-4.015, -1.422, 4.015], [-8.029, 4.245, 4.015], [-8.029, -5.667, 6.022], [-6.022, 1.422, 6.022], [-8.029, 0.0, 6.022], [-10.037, -4.245, 6.022], [-4.015, -5.667, 6.022], [-6.022, -9.911, 6.022], [-4.015, 0.0, 6.022], [-6.022, -4.245, 6.022], [0.0, 0.0, 6.022], [-2.007, -4.245, 6.022], [-8.046, -1.437, 8.0], [-4.019, -1.445, 8.015], [-4.05, -7.091, 8.05], [-8.007, 4.217, 8.052], [-8.013, -7.067, 8.06], [-2.016, -2.826, 7.999], [-5.977, 2.826, 8.034], [-6.038, -2.824, 8.02], [-10.066, -2.841, 8.038], [-6.03, -8.523, 8.044], [-8.019, 0.045, 9.931], [-2.049, -4.312, 9.93], [-4.138, -5.624, 10.026], [-8.006, 5.658, 10.034], [-8.014, -5.594, 10.036], [-3.981, -0.092, 10.048], [-5.942, 1.371, 10.025], [-2.015, 1.337, 10.062], [-10.048, -4.21, 10.106], [-6.066, -4.131, 10.106], [-8.047, -1.19, 11.984], [-10.082, -2.553, 11.951], [-2.156, -3.059, 11.975], [-4.19, -7.064, 12.015], [-5.823, 2.796, 11.99], [-7.948, -7.006, 12.025], [-7.983, 3.964, 12.04], [-6.054, -8.598, 12.042], [-3.976, -1.472, 12.114], [-6.129, -2.671, 12.108], [-2.384, -4.527, 13.962], [-11.181, -5.865, 14.036], [-10.367, -3.663, 14.062], [-8.254, 0.064, 14.127], [-5.352, 2.079, 14.37], [-4.805, -6.696, 14.422], [-7.912, -6.198, 14.42], [-5.942, -9.717, 14.437], [-8.166, 3.187, 14.485], [-3.202, -1.335, 14.527], [-6.701, -3.182, 14.517], [-3.926, -8.866, 16.081], [-8.874, -4.141, 16.09], [-5.905, 4.268, 16.096], [-0.96, -0.335, 16.118], [-2.896, -5.962, 16.127], [-3.907, 0.675, 16.162], [-1.973, -3.195, 16.193], [-6.962, 1.494, 16.198], [-5.967, -5.076, 16.215], [-6.906, -7.945, 16.22], [-7.87, -1.359, 16.236], [-4.961, -2.27, 16.266], [-9.936, -2.232, 16.786], [-10.923, -5.114, 16.793], [-7.962, 3.4, 16.841], [-4.91, -6.985, 16.878], [-3.952, -4.143, 16.879], [-5.907, -0.371, 16.894], [-8.933, 0.568, 16.894], [-7.938, -6.042, 16.914], [-2.934, -1.282, 16.926], [-1.897, 1.527, 16.991], [-4.923, 2.479, 16.992], [-6.942, -3.226, 17.066], [-10.434, -3.673, 17.801], [-7.434, 4.819, 17.81], [-9.442, -0.842, 17.867], [-4.413, -5.576, 17.886], [-8.463, 1.992, 17.908], [-5.436, 1.052, 17.936], [-3.413, -2.72, 17.941], [-5.413, -8.394, 17.944], [-8.434, -7.442, 17.944], [-2.41, 0.108, 17.946], [-6.434, -1.794, 17.995], [-7.432, -4.638, 17.993], [-9.464, -5.56, 18.607], [-3.404, -7.469, 18.613], [-4.385, -10.291, 18.626], [-6.454, 2.944, 18.656], [-4.421, -0.821, 18.67], [-1.389, -1.767, 18.658], [-2.426, -4.628, 18.661], [-6.416, -6.518, 18.68], [-8.485, -2.747, 18.672], [-7.439, 0.094, 18.678], [-3.422, 1.992, 18.695], [-5.396, -3.693, 18.71], [-10.448, -3.681, 20.462], [-7.44, -4.624, 20.475], [-4.412, -5.572, 20.473], [-7.428, 4.826, 20.463], [-8.447, -7.45, 20.469], [-5.415, -8.402, 20.467], [-8.442, 1.994, 20.463], [-5.436, 1.052, 20.475], [-2.406, 0.106, 20.471], [-9.449, -0.842, 20.464], [-6.43, -1.787, 20.478], [-3.411, -2.727, 20.471], [-4.419, -10.29, 21.179], [-9.444, -5.566, 21.182], [-6.43, -6.514, 21.19], [-1.406, -1.784, 21.182], [-6.435, 2.937, 21.188], [-3.421, 1.994, 21.191], [-2.416, -4.618, 21.188], [-7.441, 0.104, 21.191], [-4.422, -0.838, 21.188], [-3.416, -7.46, 21.178], [-8.442, -2.733, 21.186], [-5.424, -3.68, 21.197], [-10.94, -5.099, 22.221], [-7.934, -6.038, 22.231], [-4.926, -6.985, 22.226], [-7.933, 3.407, 22.224], [-4.925, 2.461, 22.234], [-1.912, 1.519, 22.228], [-8.943, 0.58, 22.229], [-5.928, -0.369, 22.235], [-2.915, -1.309, 22.228], [-9.941, -2.259, 22.224], [-6.927, -3.2, 22.232], [-3.919, -4.146, 22.233], [-3.915, -8.877, 22.939], [-8.936, -4.149, 22.949], [-5.926, -5.093, 22.955], [-0.909, -0.374, 22.942], [-5.92, 4.345, 22.952], [-6.937, -7.928, 22.953], [-1.918, -3.197, 22.948], [-6.931, 1.519, 22.952], [-3.923, 0.575, 22.949], [-2.918, -6.035, 22.944], [-7.939, -1.308, 22.947], [-4.914, -2.257, 22.955]]}, "structure_relaxed_in_r2scan": {"lattice_angstrom": [[-8.029, 5.667, 0.0], [-4.015, -11.333, 0.0], [-5.464, -1.468, 43.382]], "species": ["W", "W", "W", "W", "W", "W", "W", "W", "W", "W", "W", "W", "B", "B", "B", "B", "B", "B", "B", "B", "B", "B", "B", "B", "B", "B", "B", "B", "B", "B", "B", "B", "B", "B", "B", "W", "W", "W", "W", "W", "W", "W", "W", "W", "W", "W", "W", "As", "As", "As", "Ga", "As", "Ga", "Ga", "As", "Ga", "As", "Ga", "Al", "Al", "As", "Al", "As", "As", "As", "Al", "Al", "As", "As", "As", "As", "As", "Ga", "Ga", "As", "Ga", "Ga", "Ga", "Al", "Al", "Al", "Al", "Al", "As", "As", "As", "As", "As", "Ga", "As", "Ga", "As", "Ga", "As", "Ga", "As", "Ga", "As", "Al", "Al", "Al", "Al", "Al", "As", "As", "As", "As", "As", "Ga", "As", "Ga", "As", "Ga", "As", "Ga", "As", "Ga", "As", "Al", "Al", "Al", "Al", "Al", "As", "As", "As", "As", "As", "Ga", "As", "Ga", "As", "Ga", "As", "Ga", "As", "Ga", "As", "Al", "Al", "Al", "Al", "Al", "As", "As", "As", "As", "As", "Ga", "As", "Ga", "As", "Ga", "As", "Ga", "As", "Ga", "As", "As", "As", "As", "As", "As", "Al", "Al", "Al", "Al", "Al", "Ga", "As", "Ga", "Ga", "Ga", "Ga", "As", "As", "As", "As", "As", "Al", "Al", "As", "Al", "As", "As", "Al", "As", "Al", "As", "Ga", "As", "Ga", "As", "Ga", "Ga", "As", "Al", "Ga", "As", "W", "W", "W", "W", "W", "W", "W", "W", "W", "W", "W", "W", "B", "B", "B", "B", "B", "B", "B", "B", "B", "B", "B", "B", "B", "B", "B", "B", "B", "B", "B", "B", "B", "B", "B", "B", "W", "W", "W", "W", "W", "W", "W", "W", "W", "W", "W", "W", "W", "W", "W", "W", "W", "W", "W", "W", "W", "W", "W", "W", "B", "B", "B", "B", "B", "B", "B", "B", "B", "B", "B", "B", "B", "B", "B", "B", "B", "B", "B", "B", "B", "B", "B", "B", "W", "W", "W", "W", "W", "W", "W", "W", "W", "W", "W", "W"], "cartesian_positions_angstrom": [[-5.46, -3.618, -18.66], [-7.48, 0.18, -18.661], [-1.444, -1.693, -18.651], [-6.494, -6.454, -18.63], [-4.474, -0.737, -18.644], [-8.515, -2.662, -18.648], [-3.53, 2.077, -18.644], [-2.48, -4.548, -18.635], [-4.457, -10.201, -18.632], [-9.51, -5.478, -18.618], [-6.465, 3.01, -18.636], [-3.466, -7.397, -18.605], [-6.473, -1.715, -17.977], [-7.488, -4.567, -17.97], [-2.483, 0.188, -17.953], [-5.474, -8.318, -17.935], [-3.47, -2.646, -17.88], [-8.503, 2.077, -17.91], [-7.511, 4.904, -17.871], [-4.458, -5.505, -17.842], [-5.473, 1.195, -17.826], [-8.52, -7.427, -17.861], [-9.476, -0.771, -17.859], [-10.487, -3.604, -17.82], [-6.994, -3.164, -17.002], [-5.997, -9.729, -16.987], [-5.976, -0.281, -16.96], [-8.0, -5.983, -16.912], [-2.978, -1.218, -16.916], [-4.967, -6.928, -16.832], [-8.967, 0.647, -16.864], [-8.0, 3.489, -16.849], [-3.984, -4.059, -16.861], [-11.013, -5.022, -16.821], [-9.986, -2.173, -16.805], [-6.996, 1.592, -16.241], [-5.033, -2.174, -16.195], [-5.987, -5.027, -16.163], [-1.986, -3.124, -16.186], [-6.019, 4.433, -16.215], [-7.924, -1.276, -16.189], [-6.965, -7.878, -16.203], [-1.017, -0.259, -16.152], [-3.967, 0.703, -16.157], [-2.928, -5.912, -16.158], [-8.95, -4.103, -16.099], [-3.97, -8.804, -16.102], [-5.218, 2.57, -14.649], [-5.893, -0.227, -14.516], [-6.796, -3.217, -14.5], [-3.036, -1.335, -14.513], [-5.899, -9.62, -14.45], [-4.566, -6.012, -14.131], [-7.989, -6.113, -14.437], [-10.514, -3.819, -14.035], [-7.443, 5.249, -14.04], [-2.26, -4.337, -13.946], [-8.687, -0.403, -13.938], [-5.842, 2.872, -12.134], [-6.074, -2.666, -12.108], [-3.914, -1.452, -12.116], [-6.07, -8.573, -12.074], [-4.173, -7.058, -11.959], [-7.991, 4.04, -12.002], [-7.95, -6.95, -12.063], [-2.047, -2.978, -11.908], [-10.148, -2.719, -11.932], [-8.12, -1.376, -11.802], [-5.945, 1.405, -10.121], [-6.04, -4.138, -10.096], [-1.983, 1.35, -10.071], [-10.08, -4.267, -10.036], [-3.972, -0.049, -10.069], [-8.006, 5.568, -10.063], [-2.049, -4.302, -9.906], [-4.117, -5.635, -9.98], [-8.009, -5.588, -10.037], [-8.016, 0.084, -9.908], [-5.985, 2.819, -8.072], [-6.03, -8.528, -8.06], [-10.054, -2.835, -8.037], [-6.021, -2.813, -8.027], [-2.015, -2.81, -7.99], [-8.013, -7.067, -8.056], [-4.042, -7.098, -8.015], [-4.016, -1.414, -8.025], [-8.011, 4.22, -8.015], [-8.03, -1.424, -7.987], [-8.029, -5.667, -6.022], [-6.022, 1.422, -6.022], [-8.029, 0.0, -6.022], [-10.037, -4.245, -6.022], [-4.015, -5.667, -6.022], [-6.022, -9.911, -6.022], [-4.015, 0.0, -6.022], [-6.022, -4.245, -6.022], [0.0, 0.0, -6.022], [-2.007, -4.245, -6.022], [-6.022, 2.833, -4.015], [-10.037, -2.833, -4.015], [-6.022, -8.5, -4.015], [-6.022, -2.833, -4.015], [-2.007, -2.833, -4.015], [-8.029, -7.089, -4.015], [-8.029, -1.422, -4.015], [-4.015, -7.089, -4.015], [-4.015, -1.422, -4.015], [-8.029, 4.245, -4.015], [-8.029, -5.667, -2.007], [-6.022, 1.422, -2.007], [-8.029, 0.0, -2.007], [-10.037, -4.245, -2.007], [-4.015, -5.667, -2.007], [-6.022, -9.911, -2.007], [-4.015, 0.0, -2.007], [-6.022, -4.245, -2.007], [0.0, 0.0, -2.007], [-2.007, -4.245, -2.007], [-6.022, 2.833, 0.0], [-10.037, -2.833, 0.0], [-6.022, -8.5, 0.0], [-6.022, -2.833, 0.0], [-2.007, -2.833, 0.0], [-8.029, -7.089, 0.0], [-8.029, -1.422, 0.0], [-4.015, -7.089, 0.0], [-4.015, -1.422, 0.0], [-8.029, 4.245, 0.0], [-8.029, -5.667, 2.007], [-6.022, 1.422, 2.007], [-8.029, 0.0, 2.007], [-10.037, -4.245, 2.007], [-4.015, -5.667, 2.007], [-6.022, -9.911, 2.007], [-4.015, 0.0, 2.007], [-6.022, -4.245, 2.007], [0.0, 0.0, 2.007], [-2.007, -4.245, 2.007], [-6.022, 2.833, 4.015], [-10.037, -2.833, 4.015], [-6.022, -8.5, 4.015], [-6.022, -2.833, 4.015], [-2.007, -2.833, 4.015], [-8.029, -7.089, 4.015], [-8.029, -1.422, 4.015], [-4.015, -7.089, 4.015], [-4.015, -1.422, 4.015], [-8.029, 4.245, 4.015], [-8.029, -5.667, 6.022], [-6.022, 1.422, 6.022], [-8.029, 0.0, 6.022], [-10.037, -4.245, 6.022], [-4.015, -5.667, 6.022], [-6.022, -9.911, 6.022], [-4.015, 0.0, 6.022], [-6.022, -4.245, 6.022], [0.0, 0.0, 6.022], [-2.007, -4.245, 6.022], [-8.041, -1.44, 7.987], [-4.015, -1.429, 8.013], [-4.041, -7.098, 8.023], [-8.008, 4.239, 8.049], [-8.012, -7.054, 8.059], [-2.011, -2.814, 7.996], [-5.979, 2.841, 8.031], [-6.029, -2.823, 8.03], [-10.06, -2.849, 8.05], [-6.032, -8.518, 8.053], [-8.008, 0.059, 9.905], [-2.045, -4.316, 9.902], [-4.123, -5.635, 9.99], [-8.019, 5.66, 10.061], [-8.002, -5.61, 10.069], [-3.969, -0.062, 10.043], [-5.946, 1.383, 10.003], [-2.006, 1.376, 10.086], [-10.044, -4.222, 10.114], [-6.052, -4.142, 10.105], [-8.025, -1.219, 11.922], [-10.06, -2.571, 11.969], [-2.134, -3.034, 11.924], [-4.173, -7.051, 11.977], [-5.869, 2.805, 11.985], [-7.976, -7.003, 12.074], [-8.01, 3.994, 12.039], [-6.072, -8.579, 12.114], [-3.948, -1.445, 12.096], [-6.089, -2.67, 12.114], [-2.302, -4.447, 13.951], [-11.198, -5.848, 14.04], [-10.408, -3.631, 14.097], [-8.249, -0.032, 14.085], [-5.48, 1.971, 14.297], [-4.562, -5.966, 14.137], [-7.919, -6.25, 14.477], [-5.924, -9.586, 14.501], [-8.133, 3.231, 14.537], [-3.31, -1.307, 14.522], [-6.669, -3.082, 14.544], [-3.926, -8.842, 16.15], [-8.877, -4.141, 16.132], [-5.913, 4.283, 16.114], [-0.963, -0.306, 16.136], [-2.876, -5.96, 16.193], [-3.925, 0.685, 16.183], [-1.976, -3.16, 16.207], [-6.978, 1.519, 16.235], [-5.948, -5.061, 16.183], [-6.909, -7.918, 16.294], [-7.877, -1.328, 16.255], [-4.957, -2.231, 16.293], [-9.926, -2.216, 16.837], [-10.929, -5.092, 16.821], [-7.964, 3.432, 16.894], [-4.897, -6.963, 16.887], [-3.947, -4.11, 16.912], [-5.925, -0.352, 16.94], [-8.937, 0.598, 16.925], [-7.924, -6.015, 16.959], [-2.941, -1.253, 16.964], [-1.907, 1.55, 17.032], [-4.912, 2.503, 16.992], [-6.94, -3.211, 17.05], [-10.436, -3.656, 17.832], [-7.435, 4.85, 17.838], [-9.436, -0.824, 17.917], [-4.398, -5.553, 17.884], [-8.466, 2.027, 17.943], [-5.449, 1.078, 17.954], [-3.417, -2.693, 17.962], [-5.406, -8.364, 17.997], [-8.436, -7.417, 17.977], [-2.418, 0.135, 17.993], [-6.436, -1.763, 18.014], [-7.433, -4.609, 18.024], [-9.466, -5.533, 18.627], [-3.398, -7.449, 18.654], [-4.386, -10.272, 18.653], [-6.451, 2.976, 18.669], [-4.43, -0.794, 18.682], [-1.391, -1.735, 18.682], [-2.428, -4.59, 18.676], [-6.402, -6.47, 18.689], [-8.475, -2.723, 18.686], [-7.44, 0.125, 18.698], [-3.431, 2.016, 18.716], [-5.402, -3.672, 18.705], [-10.441, -3.653, 20.468], [-7.45, -4.597, 20.484], [-4.415, -5.545, 20.469], [-7.42, 4.855, 20.467], [-8.436, -7.42, 20.474], [-5.424, -8.381, 20.459], [-8.439, 2.021, 20.475], [-5.426, 1.08, 20.472], [-2.406, 0.131, 20.481], [-9.442, -0.809, 20.474], [-6.437, -1.765, 20.472], [-3.414, -2.709, 20.472], [-4.419, -10.264, 21.184], [-9.441, -5.542, 21.186], [-6.426, -6.484, 21.196], [-1.406, -1.756, 21.19], [-6.428, 2.96, 21.195], [-3.421, 2.021, 21.203], [-2.414, -4.589, 21.199], [-7.434, 0.129, 21.202], [-4.421, -0.811, 21.192], [-3.418, -7.436, 21.185], [-8.44, -2.702, 21.197], [-5.428, -3.654, 21.193], [-10.943, -5.072, 22.233], [-7.94, -6.011, 22.25], [-4.928, -6.967, 22.228], [-7.932, 3.434, 22.231], [-4.928, 2.49, 22.246], [-1.907, 1.541, 22.238], [-8.944, 0.608, 22.234], [-5.926, -0.346, 22.237], [-2.916, -1.279, 22.242], [-9.94, -2.231, 22.232], [-6.93, -3.177, 22.244], [-3.915, -4.12, 22.233], [-3.915, -8.849, 22.952], [-8.94, -4.126, 22.963], [-5.923, -5.065, 22.962], [-0.897, -0.348, 22.953], [-5.924, 4.374, 22.967], [-6.934, -7.897, 22.966], [-1.912, -3.168, 22.971], [-6.929, 1.543, 22.966], [-3.93, 0.604, 22.964], [-2.924, -6.009, 22.963], [-7.935, -1.285, 22.959], [-4.922, -2.235, 22.956]]}}, {"contact_face": "(001)", "contact_strains_percent": [4.6, -1.3], "area_angstrom2": 91.0, "formula": "Al30As52B72Ga24W72", "electron_barrier_eV": 0.55, "hole_barrier_eV": 1.19, "interface_energy_J_per_m2": 2.05, "k_mesh": [4, 2, 1], "largest_force_eV_per_angstrom": 0.108, "relaxation_settled": true, "thickest_mixed_layer_angstrom": 0.0, "contact_atoms": 144, "contact_atoms_over_3.6_angstrom_from_the_semiconductors": 108, "structure_from_the_learned_potential": {"lattice_angstrom": [[4.015, 5.667, 0.0], [-12.044, 5.667, 0.0], [-2.268, 1.326, 43.237]], "species": ["W", "W", "W", "W", "W", "W", "W", "W", "W", "B", "B", "B", "B", "B", "B", "B", "B", "B", "B", "B", "B", "B", "B", "B", "B", "B", "B", "W", "W", "W", "W", "W", "W", "W", "W", "W", "Al", "Al", "As", "Al", "Al", "Al", "As", "As", "As", "As", "As", "As", "As", "Ga", "Ga", "Ga", "Ga", "Al", "Al", "Al", "As", "Al", "As", "As", "As", "Ga", "As", "Ga", "As", "Ga", "As", "Ga", "As", "Al", "Al", "Al", "Al", "As", "As", "As", "As", "Ga", "As", "Ga", "As", "Ga", "As", "Ga", "As", "Al", "Al", "Al", "Al", "As", "As", "As", "As", "Ga", "As", "Ga", "As", "Ga", "As", "Ga", "As", "Al", "Al", "Al", "Al", "As", "As", "As", "As", "Ga", "As", "Ga", "As", "Ga", "As", "Ga", "As", "As", "As", "As", "Al", "As", "Al", "Al", "Al", "Ga", "Ga", "Ga", "Ga", "As", "As", "As", "As", "As", "As", "As", "Al", "Al", "Al", "Al", "Al", "As", "W", "W", "W", "W", "W", "W", "W", "W", "W", "B", "B", "B", "B", "B", "B", "B", "B", "B", "B", "B", "B", "B", "B", "B", "B", "B", "B", "W", "W", "W", "W", "W", "W", "W", "W", "W", "W", "W", "W", "W", "W", "W", "W", "W", "W", "B", "B", "B", "B", "B", "B", "B", "B", "B", "B", "B", "B", "B", "B", "B", "B", "B", "B", "W", "W", "W", "W", "W", "W", "W", "W", "W", "W", "W", "W", "W", "W", "W", "W", "W", "W", "B", "B", "B", "B", "B", "B", "B", "B", "B", "B", "B", "B", "B", "B", "B", "B", "B", "B", "W", "W", "W", "W", "W", "W", "W", "W", "W"], "cartesian_positions_angstrom": [[1.216, 5.047, -16.617], [-1.957, 5.687, -16.594], [0.766, 1.955, -16.572], [-8.168, 7.018, -16.565], [-7.728, 10.133, -16.567], [-4.579, 9.522, -16.553], [-2.386, 2.613, -16.553], [-5.038, 6.366, -16.534], [-5.484, 3.239, -16.533], [-0.143, 6.963, -15.924], [-0.588, 3.818, -15.887], [2.992, 6.342, -15.885], [-9.95, 5.732, -15.841], [-6.836, 5.137, -15.828], [-9.504, 8.874, -15.825], [-6.376, 8.273, -15.816], [-3.254, 7.635, -15.815], [-3.72, 4.484, -15.79], [-0.381, 5.38, -14.972], [-0.828, 2.252, -14.866], [-6.15, 9.847, -14.824], [-9.734, 7.305, -14.817], [-6.584, 6.715, -14.814], [-3.923, 2.894, -14.81], [-2.994, 9.237, -14.788], [2.734, 4.766, -14.784], [-3.492, 6.086, -14.763], [1.386, 6.608, -14.25], [-1.636, 7.245, -14.21], [0.919, 3.513, -14.154], [-11.526, 6.014, -14.135], [-8.392, 5.451, -14.132], [-4.789, 8.048, -14.112], [-7.95, 8.617, -14.101], [-5.267, 4.83, -14.074], [-2.145, 4.195, -14.075], [-6.58, 6.806, -12.522], [-0.887, 2.059, -12.524], [-0.22, 5.208, -12.522], [-9.798, 7.413, -12.489], [-3.788, 2.333, -12.398], [-2.568, 8.645, -12.252], [-7.43, 10.105, -12.067], [-3.751, 4.652, -12.008], [-4.879, 9.774, -11.98], [-1.848, 1.546, -10.154], [-6.146, 6.882, -10.08], [-2.037, 7.393, -10.052], [-9.998, 7.037, -10.044], [-0.023, 5.903, -10.069], [-7.996, 11.281, -9.957], [-3.934, 5.838, -9.889], [-8.137, 5.451, -9.869], [-6.106, 8.393, -8.081], [-10.05, 8.503, -8.06], [-1.931, 2.864, -8.046], [0.032, 4.334, -8.127], [-1.968, 8.566, -7.954], [-3.948, 4.265, -8.014], [-8.042, 9.867, -8.0], [-8.096, 4.096, -7.909], [-8.029, 5.667, -6.022], [-6.022, 7.089, -6.022], [-4.015, 5.667, -6.022], [-2.007, 7.089, -6.022], [4.015, 5.667, -6.022], [-10.037, 7.089, -6.022], [0.0, 5.667, -6.022], [-2.007, 1.422, -6.022], [-6.022, 8.5, -4.015], [-6.022, 2.833, -4.015], [2.007, 2.833, -4.015], [-2.007, 2.833, -4.015], [-8.029, 4.245, -4.015], [-4.015, 4.245, -4.015], [-8.029, 9.911, -4.015], [0.0, 4.245, -4.015], [-8.029, 5.667, -2.007], [-6.022, 7.089, -2.007], [-4.015, 5.667, -2.007], [-2.007, 7.089, -2.007], [4.015, 5.667, -2.007], [-10.037, 7.089, -2.007], [0.0, 5.667, -2.007], [-2.007, 1.422, -2.007], [-6.022, 8.5, 0.0], [-6.022, 2.833, 0.0], [-10.037, 8.5, 0.0], [-2.007, 2.833, 0.0], [-8.029, 4.245, 0.0], [-4.015, 4.245, 0.0], [-8.029, 9.911, 0.0], [0.0, 4.245, 0.0], [-8.029, 5.667, 2.007], [-6.022, 7.089, 2.007], [-4.015, 5.667, 2.007], [-2.007, 7.089, 2.007], [4.015, 5.667, 2.007], [-10.037, 7.089, 2.007], [0.0, 5.667, 2.007], [-2.007, 1.422, 2.007], [-6.022, 8.5, 4.015], [-6.022, 2.833, 4.015], [-10.037, 8.5, 4.015], [-2.007, 2.833, 4.015], [-8.029, 4.245, 4.015], [-4.015, 4.245, 4.015], [-8.029, 9.911, 4.015], [0.0, 4.245, 4.015], [-8.029, 5.667, 6.022], [-6.022, 7.089, 6.022], [-4.015, 5.667, 6.022], [-2.007, 7.089, 6.022], [4.015, 5.667, 6.022], [-10.037, 7.089, 6.022], [0.0, 5.667, 6.022], [-2.007, 1.422, 6.022], [-8.113, 9.775, 7.913], [-7.966, 4.226, 7.997], [-0.005, 4.196, 7.995], [-6.016, 8.561, 7.945], [-3.987, 4.375, 8.152], [-2.036, 2.862, 8.051], [-1.902, 8.521, 8.064], [-10.119, 8.384, 8.082], [-8.155, 11.141, 9.866], [-7.97, 5.695, 9.933], [0.032, 5.635, 9.927], [-4.015, 6.009, 10.08], [-1.976, 1.395, 10.029], [-10.15, 6.851, 10.075], [-6.1, 7.384, 10.045], [-1.817, 7.208, 10.182], [-7.822, 3.998, 11.898], [-8.918, 9.832, 11.989], [0.569, 4.492, 12.063], [-6.448, 8.838, 12.177], [-1.822, 1.836, 12.472], [-10.641, 6.86, 12.501], [-0.924, 7.856, 12.511], [-7.519, 6.323, 12.546], [-4.275, 5.447, 12.537], [-6.2, 4.212, 14.068], [-9.307, 4.829, 14.074], [-8.846, 8.066, 14.099], [0.046, 2.993, 14.099], [0.492, 6.086, 14.12], [3.61, 5.516, 14.133], [-3.145, 3.588, 14.148], [-5.711, 7.293, 14.194], [-2.683, 6.693, 14.221], [-1.324, 4.842, 14.752], [-3.958, 8.601, 14.782], [-7.056, 9.273, 14.794], [-1.744, 1.709, 14.798], [-10.636, 6.751, 14.805], [1.841, 4.238, 14.816], [-7.546, 6.109, 14.824], [-0.875, 7.972, 14.828], [-4.448, 5.442, 14.962], [-9.094, 6.423, 15.811], [-5.522, 8.94, 15.814], [-2.417, 8.313, 15.832], [0.267, 4.539, 15.828], [-3.309, 2.014, 15.841], [-8.643, 9.604, 15.833], [-0.169, 1.407, 15.846], [-5.987, 5.768, 15.872], [-2.864, 5.145, 15.882], [-7.762, 4.52, 16.532], [-1.516, 3.276, 16.534], [1.62, 2.654, 16.532], [-7.321, 7.699, 16.535], [-6.862, 10.847, 16.541], [2.052, 5.816, 16.547], [-1.062, 6.409, 16.562], [-4.65, 3.87, 16.585], [-4.191, 7.063, 16.614], [-0.172, 1.392, 18.309], [-8.646, 9.578, 18.305], [-9.092, 6.426, 18.302], [-3.295, 2.013, 18.32], [0.274, 4.533, 18.309], [-2.414, 8.309, 18.325], [-2.848, 5.156, 18.326], [-5.533, 8.945, 18.309], [-5.987, 5.793, 18.318], [-1.509, 3.272, 18.999], [2.059, 5.793, 19.0], [1.614, 2.647, 18.993], [-4.641, 3.903, 19.015], [-1.066, 6.42, 19.008], [-7.767, 4.532, 18.999], [-4.199, 7.046, 19.022], [-6.866, 10.839, 18.995], [-7.317, 7.688, 18.995], [-1.732, 1.7, 20.043], [1.837, 4.22, 20.037], [-10.653, 6.741, 20.035], [-0.846, 7.996, 20.051], [-1.286, 4.846, 20.047], [-3.976, 8.625, 20.05], [-4.42, 5.476, 20.051], [-7.091, 9.262, 20.039], [-7.543, 6.11, 20.042], [0.055, 2.959, 20.729], [3.622, 5.48, 20.729], [-8.871, 7.999, 20.728], [-3.072, 3.585, 20.735], [0.498, 6.105, 20.732], [-6.208, 4.219, 20.737], [-2.63, 6.734, 20.738], [-9.323, 4.852, 20.731], [-5.764, 7.371, 20.735], [-1.288, 4.843, 22.491], [-1.732, 1.7, 22.494], [1.839, 4.22, 22.495], [-4.425, 5.477, 22.495], [-0.85, 8.001, 22.494], [-7.543, 6.113, 22.501], [-3.979, 8.632, 22.499], [-10.655, 6.741, 22.498], [-7.09, 9.262, 22.502], [-3.078, 3.586, 23.173], [0.495, 6.109, 23.175], [0.053, 2.958, 23.178], [-6.208, 4.222, 23.182], [-2.635, 6.737, 23.178], [-9.323, 4.854, 23.191], [-5.759, 7.372, 23.188], [3.62, 5.482, 23.186], [-8.872, 8.002, 23.19], [-1.509, 3.271, 24.217], [2.06, 5.796, 24.222], [1.618, 2.648, 24.226], [-4.646, 3.905, 24.225], [-1.07, 6.423, 24.21], [-7.768, 4.539, 24.233], [-4.197, 7.051, 24.22], [-6.861, 10.838, 24.23], [-7.312, 7.69, 24.235], [-2.854, 5.151, 24.899], [-3.3, 2.018, 24.908], [0.279, 4.53, 24.905], [-5.989, 5.796, 24.917], [-2.417, 8.317, 24.911], [-9.096, 6.433, 24.927], [-5.53, 8.949, 24.932], [-0.172, 1.393, 24.922], [-8.643, 9.58, 24.927]]}, "structure_relaxed_in_r2scan": {"lattice_angstrom": [[4.015, 5.667, 0.0], [-12.044, 5.667, 0.0], [-2.262, 1.265, 43.234]], "species": ["W", "W", "W", "W", "W", "W", "W", "W", "W", "B", "B", "B", "B", "B", "B", "B", "B", "B", "B", "B", "B", "B", "B", "B", "B", "B", "B", "W", "W", "W", "W", "W", "W", "W", "W", "W", "Al", "Al", "As", "Al", "Al", "Al", "As", "As", "As", "As", "As", "As", "As", "Ga", "Ga", "Ga", "Ga", "Al", "Al", "Al", "As", "Al", "As", "As", "As", "Ga", "As", "Ga", "As", "Ga", "As", "Ga", "As", "Al", "Al", "Al", "Al", "As", "As", "As", "As", "Ga", "As", "Ga", "As", "Ga", "As", "Ga", "As", "Al", "Al", "Al", "Al", "As", "As", "As", "As", "Ga", "As", "Ga", "As", "Ga", "As", "Ga", "As", "Al", "Al", "Al", "Al", "As", "As", "As", "As", "Ga", "As", "Ga", "As", "Ga", "As", "Ga", "As", "As", "As", "As", "Al", "As", "Al", "Al", "Al", "Ga", "Ga", "Ga", "Ga", "As", "As", "As", "As", "As", "As", "As", "Al", "Al", "Al", "Al", "Al", "As", "W", "W", "W", "W", "W", "W", "W", "W", "W", "B", "B", "B", "B", "B", "B", "B", "B", "B", "B", "B", "B", "B", "B", "B", "B", "B", "B", "W", "W", "W", "W", "W", "W", "W", "W", "W", "W", "W", "W", "W", "W", "W", "W", "W", "W", "B", "B", "B", "B", "B", "B", "B", "B", "B", "B", "B", "B", "B", "B", "B", "B", "B", "B", "W", "W", "W", "W", "W", "W", "W", "W", "W", "W", "W", "W", "W", "W", "W", "W", "W", "W", "B", "B", "B", "B", "B", "B", "B", "B", "B", "B", "B", "B", "B", "B", "B", "B", "B", "B", "W", "W", "W", "W", "W", "W", "W", "W", "W"], "cartesian_positions_angstrom": [[1.199, 5.113, -16.604], [-1.955, 5.738, -16.603], [0.762, 1.995, -16.589], [-8.171, 7.073, -16.592], [-7.723, 10.188, -16.567], [-4.595, 9.592, -16.575], [-2.378, 2.671, -16.563], [-5.043, 6.422, -16.578], [-5.481, 3.312, -16.587], [-0.152, 7.047, -15.932], [-0.581, 3.863, -15.878], [2.976, 6.408, -15.87], [-9.952, 5.8, -15.854], [-6.835, 5.197, -15.856], [-9.501, 8.922, -15.839], [-6.374, 8.315, -15.856], [-3.268, 7.7, -15.887], [-3.709, 4.547, -15.804], [-0.421, 5.454, -14.945], [-0.83, 2.295, -14.867], [-6.149, 9.895, -14.843], [-9.728, 7.356, -14.853], [-6.575, 6.768, -14.868], [-3.922, 2.955, -14.843], [-2.985, 9.315, -14.839], [2.734, 4.815, -14.821], [-3.498, 6.158, -14.828], [1.361, 6.636, -14.229], [-1.694, 7.392, -14.284], [0.959, 3.536, -14.168], [-11.537, 6.06, -14.144], [-8.373, 5.504, -14.162], [-4.772, 8.108, -14.155], [-7.947, 8.659, -14.122], [-5.258, 4.883, -14.114], [-2.137, 4.245, -14.059], [-6.517, 6.854, -12.556], [-0.942, 2.094, -12.526], [-0.092, 4.996, -12.404], [-9.797, 7.47, -12.501], [-3.948, 2.19, -12.334], [-2.564, 8.584, -12.201], [-7.453, 10.144, -12.08], [-3.781, 4.53, -12.004], [-4.807, 9.855, -11.983], [-1.873, 1.534, -10.166], [-6.142, 6.88, -10.09], [-2.03, 7.326, -10.032], [-9.998, 7.042, -10.046], [0.002, 5.816, -10.034], [-8.003, 11.278, -9.968], [-3.95, 5.776, -9.934], [-8.132, 5.448, -9.88], [-6.098, 8.39, -8.098], [-10.036, 8.494, -8.065], [-1.957, 2.844, -8.058], [0.028, 4.297, -8.076], [-1.975, 8.554, -7.966], [-3.959, 4.262, -8.01], [-8.032, 9.873, -7.992], [-8.095, 4.104, -7.906], [-8.029, 5.667, -6.022], [-6.022, 7.089, -6.022], [-4.015, 5.667, -6.022], [-2.007, 7.089, -6.022], [4.015, 5.667, -6.022], [-10.037, 7.089, -6.022], [0.0, 5.667, -6.022], [-2.007, 1.422, -6.022], [-6.022, 8.5, -4.015], [-6.022, 2.833, -4.015], [2.007, 2.833, -4.015], [-2.007, 2.833, -4.015], [-8.029, 4.245, -4.015], [-4.015, 4.245, -4.015], [-8.029, 9.911, -4.015], [0.0, 4.245, -4.015], [-8.029, 5.667, -2.007], [-6.022, 7.089, -2.007], [-4.015, 5.667, -2.007], [-2.007, 7.089, -2.007], [4.015, 5.667, -2.007], [-10.037, 7.089, -2.007], [0.0, 5.667, -2.007], [-2.007, 1.422, -2.007], [-6.022, 8.5, 0.0], [-6.022, 2.833, 0.0], [-10.037, 8.5, 0.0], [-2.007, 2.833, 0.0], [-8.029, 4.245, 0.0], [-4.015, 4.245, 0.0], [-8.029, 9.911, 0.0], [0.0, 4.245, 0.0], [-8.029, 5.667, 2.007], [-6.022, 7.089, 2.007], [-4.015, 5.667, 2.007], [-2.007, 7.089, 2.007], [4.015, 5.667, 2.007], [-10.037, 7.089, 2.007], [0.0, 5.667, 2.007], [-2.007, 1.422, 2.007], [-6.022, 8.5, 4.015], [-6.022, 2.833, 4.015], [-10.037, 8.5, 4.015], [-2.007, 2.833, 4.015], [-8.029, 4.245, 4.015], [-4.015, 4.245, 4.015], [-8.029, 9.911, 4.015], [0.0, 4.245, 4.015], [-8.029, 5.667, 6.022], [-6.022, 7.089, 6.022], [-4.015, 5.667, 6.022], [-2.007, 7.089, 6.022], [4.015, 5.667, 6.022], [-10.037, 7.089, 6.022], [0.0, 5.667, 6.022], [-2.007, 1.422, 6.022], [-8.124, 9.77, 7.894], [-7.969, 4.238, 7.996], [-0.012, 4.2, 7.986], [-6.02, 8.565, 7.954], [-3.997, 4.368, 8.136], [-2.041, 2.857, 8.058], [-1.918, 8.514, 8.069], [-10.132, 8.382, 8.092], [-8.181, 11.122, 9.858], [-7.998, 5.706, 9.934], [0.007, 5.627, 9.94], [-4.032, 5.971, 10.107], [-1.991, 1.388, 10.028], [-10.186, 6.844, 10.066], [-6.104, 7.373, 10.039], [-1.842, 7.209, 10.164], [-7.789, 4.047, 11.881], [-8.821, 9.839, 11.972], [0.551, 4.503, 12.064], [-6.362, 8.854, 12.142], [-1.848, 1.872, 12.47], [-10.609, 6.882, 12.514], [-0.982, 7.843, 12.504], [-7.503, 6.358, 12.563], [-4.206, 5.416, 12.539], [-6.191, 4.222, 14.062], [-9.297, 4.819, 14.092], [-8.838, 8.066, 14.104], [0.044, 2.998, 14.1], [0.486, 6.075, 14.127], [3.641, 5.503, 14.133], [-3.126, 3.594, 14.144], [-5.715, 7.338, 14.2], [-2.659, 6.69, 14.23], [-1.325, 4.848, 14.809], [-3.938, 8.599, 14.811], [-7.047, 9.265, 14.822], [-1.739, 1.705, 14.81], [-10.638, 6.761, 14.825], [1.841, 4.244, 14.822], [-7.541, 6.128, 14.843], [-0.843, 7.963, 14.85], [-4.44, 5.451, 14.955], [-9.097, 6.425, 15.809], [-5.514, 8.95, 15.824], [-2.393, 8.314, 15.827], [0.267, 4.541, 15.827], [-3.3, 2.009, 15.844], [-8.633, 9.599, 15.836], [-0.169, 1.41, 15.843], [-5.968, 5.782, 15.881], [-2.853, 5.147, 15.9], [-7.736, 4.528, 16.53], [-1.513, 3.274, 16.536], [1.626, 2.658, 16.538], [-7.314, 7.696, 16.554], [-6.868, 10.853, 16.546], [2.064, 5.812, 16.547], [-1.056, 6.409, 16.572], [-4.634, 3.87, 16.59], [-4.18, 7.06, 16.602], [-0.164, 1.391, 18.304], [-8.645, 9.596, 18.3], [-9.088, 6.424, 18.297], [-3.287, 2.02, 18.314], [0.282, 4.536, 18.306], [-2.404, 8.31, 18.316], [-2.846, 5.162, 18.328], [-5.52, 8.944, 18.304], [-5.973, 5.787, 18.32], [-1.502, 3.276, 18.987], [2.063, 5.801, 18.988], [1.621, 2.651, 18.977], [-4.631, 3.905, 19.002], [-1.058, 6.424, 18.996], [-7.756, 4.532, 18.983], [-4.189, 7.048, 19.007], [-6.857, 10.84, 18.985], [-7.313, 7.695, 18.982], [-1.727, 1.704, 20.047], [1.842, 4.224, 20.041], [-10.648, 6.743, 20.043], [-0.835, 7.994, 20.051], [-1.282, 4.848, 20.05], [-3.965, 8.632, 20.05], [-4.41, 5.475, 20.061], [-7.085, 9.261, 20.036], [-7.534, 6.117, 20.044], [0.061, 2.966, 20.712], [3.627, 5.482, 20.711], [-8.874, 8.006, 20.711], [-3.07, 3.586, 20.719], [0.503, 6.105, 20.716], [-6.196, 4.216, 20.715], [-2.62, 6.739, 20.718], [-9.316, 4.856, 20.707], [-5.748, 7.378, 20.716], [-1.285, 4.844, 22.494], [-1.723, 1.691, 22.494], [1.846, 4.225, 22.496], [-4.42, 5.482, 22.503], [-0.85, 8.002, 22.491], [-7.522, 6.11, 22.488], [-3.962, 8.628, 22.489], [-10.658, 6.745, 22.494], [-7.086, 9.268, 22.487], [-3.074, 3.584, 23.16], [0.499, 6.113, 23.158], [0.056, 2.964, 23.162], [-6.193, 4.222, 23.168], [-2.631, 6.735, 23.165], [-9.314, 4.857, 23.156], [-5.749, 7.378, 23.163], [3.625, 5.482, 23.169], [-8.864, 8.002, 23.16], [-1.508, 3.266, 24.212], [2.059, 5.792, 24.222], [1.618, 2.653, 24.217], [-4.638, 3.905, 24.227], [-1.068, 6.426, 24.206], [-7.758, 4.538, 24.216], [-4.189, 7.054, 24.21], [-6.853, 10.838, 24.215], [-7.307, 7.693, 24.21], [-2.838, 5.154, 24.895], [-3.303, 2.009, 24.904], [0.27, 4.539, 24.899], [-5.982, 5.803, 24.902], [-2.413, 8.313, 24.9], [-9.086, 6.432, 24.894], [-5.522, 8.958, 24.901], [-0.168, 1.388, 24.908], [-8.632, 9.577, 24.909]]}}], "notes_on_the_results": {"notes": ["the search could add or remove atoms at the chemical potentials given, as if from a reservoir, and the interface energy includes what that gained; had the two crystals been their only source, with pure elements left over or the alloy's proportions shifted, the same cells would give 2.06 J/m², or less if those elements reacted in turn"]}, "run_times": ["structure search with the learned potential PET-MAD, 3 runs (250 to 295 atoms): 1,237 to 2,084 s each on 16 vCPUs (AMD EPYC).", "r²SCAN relaxation in our DFT code, 3 runs (250 to 295 atoms): 446 to 1,926 s each on 60 vCPUs (AMD EPYC).", "r²SCAN single point in our DFT code (285 atoms): 1,377 s on 60 vCPUs (AMD EPYC).", "r²SCAN single point in our DFT code, 2 runs (250 to 295 atoms): 263 to 510 s each on 60 vCPUs (AMD EPYC, Intel Xeon)."]}